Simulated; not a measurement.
{"film": "amorphous In–Ga–Zn oxide (In:Ga:Zn = 1:2:1)", "defect": "one H in an oxygen vacancy", "series": "Single H atoms in oxygen vacancies in amorphous In–Ga–Zn oxide (In:Ga:Zn = 1:2:1), from site to site", "method": "Plane-wave PAW DFT in our DFT code, at the one k-point (¼, ¼, ¼) and at the film's own fixed lattice. r²SCAN found the structures, with the middle of a smooth cutoff at 330 eV in the searches and then at 540 eV. HSE06, DD-PBE0 and HISS are single points at those structures, at 510 eV. DD-PBE0 has 1/ε∞ = 0.287 of exact exchange, by the film's calculated ε∞, and HISS is a double range-separated hybrid. An even number of electrons was relaxed without spin, and then tested for a lower magnetic state in r²SCAN, but in the hybrids only at saddles with a narrow gap. \"HSE06, relaxed\" is no single point, but has each structure converged again in HSE06. At each charge DFT relaxed starting structures about the site, and for a full shell that stayed there a learned potential proposed more. The lowest form at the site was taken, which needn't be the lowest in the cell. Where hops were searched, it then settled, step by step, into any lower minimum that it reaches with its electrons kept, either over less than 0.2 eV or, if that minimum is no hop away, by a way no higher than its lowest hop. Values are for the settled form unless they say otherwise. Only forms with the H on metal were searched, and a hydroxyl beside trapped electrons may lie lower. Further electrons count as the defect's if a metal within 4.2 Å of the H has a good share of them, so their trap may be a new bond beside it. Some starts at −1 moved metals or an O by 1 to 3 Å to make room for one, and how fast such a form arises is unknown. The learned potential followed up only the first round of those starts, and only where that gave a new or lower form. A formation energy has the Fermi level at the conduction edge, counts O from ½O₂ and H from ½H₂ at rest, and has Kumagai and Oba's correction for a charge's images. A level (q/q′) is the Fermi level at which those charges tie. Levels are counted from the same method's conduction edge in the perfect cell, with its atoms at rest, so a negative one is in the gap and a positive one in the band. That edge is at Γ, from a 2×2×2 mesh. Electrons that spread over more than a quarter of the atoms are the band's, and give no value. Atoms' shares and charges, lengths and harmonic wavenumbers are r²SCAN's. A free energy adds the ideal gas and three modes for each atom that comes or goes, and no other change in the film's vibrations or edges. To see whether the glass itself had relaxed, each full shell's form was undone, with any missing O put back in the best of up to 25 holes. A form one hop away wasn't, and may include such a gain. It's the end of one of the lowest few hops, and others may end lower. In, Ga and Zn count as bonded to O within 2.65, 2.35 and 2.5 Å, and to H within 2.45, 2.2 and 2.25. A bond to O is broken or made if it passes that by 0.15 Å on both sides. Coordinates are in Å from the O, the vacant site, the H or the middle of two H.", "film's_making": "The film is modelled by 8 cubic, periodic and stoichiometric cells of 171 atoms, with no surface and no hydrogen of their own. A learned potential cooled each from a melt, at 10 K/ps from 1,900 to 700 K, at no pressure. r²SCAN relaxed the cells to zero pressure, though a cube keeps a shear stress of about 1 GPa, and aged them: it put a vacancy (neutral, and +2) or a proton at each O, or a hydride beside each metal atom, relaxed, undid that and relaxed again, and kept any form that was over 0.04 eV lower with no O–O or metal–metal bond. A wider search can still find lower ones. A sputtered or ALD film isn't made so, and its structure may differ.", "known_errors": "At 34 sites r²SCAN's search was repeated with twice the effort and another seed. Of their 60 forms, 49 kept their energy within 0.05 eV. Seven came out lower, by up to 0.4 eV (about 30% of r²SCAN's gap), and four higher, by up to 0.75. Forms in five compositions were relaxed again in cells eight times as large, in r²SCAN at the lower cutoff and with no new search. Some bare vacancies then gave their electrons to the band, and fell by 0.4 to 1.5 eV (30% of r²SCAN's gap or more), so the small cell can hold forms that a film wouldn't. They were all three neutral ones whose filled level lay within 0.3 eV of the conduction edge, three of 13 from there to 0.7, and seven of nine at +1 within 0.6, but none of 13 deeper forms. With electrons kept at the defect, 39 levels moved by 0.05 eV (root mean square; 4% of that gap), and 81 formation energies by 0.06, but 20 others, in which more than five atoms move over 0.5 Å, by 0.18 (15%). At the same structures, 16 r²SCAN levels differed in VASP by 0.04 eV, and 40 formation energies by 0.07 (root mean squares; 3 and 5% of the gap). From each method's conduction edge, 29 levels lay on average 0.57 eV higher in r²SCAN than in the RPA with G₀W₀'s edge, and 0.40 higher in HSE06 (19 and 14% of G₀W₀'s gap). DD-PBE0's and HISS's differed from the RPA's by 2 and 5% of it (root mean squares), though their gaps are 17% wider. Those tests were made before starts that rearrange the film were added at −1. With about twice the starts, that form's energy then stayed within 0.05 eV at 11 of 16 sites, fell at two, by up to 0.7 eV (about half of r²SCAN's gap), and rose at three, by up to 0.5. In cells eight times as large, 20 forms with two electrons trapped beside one H were relaxed again too. Five of the nine whose filled level lay over r²SCAN's conduction edge or within 0.3 eV of it gave them to the band, but none of 11 deeper ones. With their electrons kept, their levels moved by 0.05 eV (root mean square; 3% of r²SCAN's gap). ", "lab_check": "We found no measured thermodynamic level or formation energy of this defect in an amorphous film, so those and their trends with composition are unchecked. In crystalline ZnO, r²SCAN makes H on an O site a shallow donor, as is observed. Five of hydrogen's harmonic wavenumbers in crystalline ZnO and In₂O₃ were 5.3% from measured ones in r²SCAN (root mean square, with the stretches' anharmonicity taken out), which just misses our bar of 5%. This defect's two were 8% low and 5% high. HSE06's gap of amorphous InGaZnO₄ is 21% under measured ones, and DD-PBE0's and HISS's are 8 to 9% over.", "cell": {"atoms": "In18 Ga36 Zn18 O99", "side_Å": 12.81, "film's_density_g/cm³": 5.66}, "site": "cell 7, site 159 (Ga2Zn), an O that was chosen at random, apart from its cell's others", "that_O_in_the_perfect_film": {"its_metals_(and_how_many_O_each_has)": "Ga at 1.84 Å (5 O), Ga at 1.87 Å (4 O), Zn at 2.33 Å (6 O)", "Bader_charge_e": -1.3, "electron's_potential_energy_over_the_mean_at_O_eV": 0.44, "atoms_within_3.5_Å_xyz": "O 0.00 0.00 0.00; Ga -1.55 -0.75 -0.65; Ga 0.65 1.22 -1.26; Zn 0.36 -1.66 1.60; O -0.41 2.64 -0.71; O -0.70 -1.89 -2.03; O -0.66 -0.41 2.76; Ga -0.11 2.66 1.12; O -2.87 -0.13 0.57; O -1.28 -2.60 0.40; O 2.18 -1.44 -1.39; O 2.38 1.65 -0.91; O -2.25 0.24 -2.14; Ga -2.19 0.43 2.17; O 1.61 2.23 1.74; O 0.66 0.81 -3.14; O -1.65 2.21 2.07; Zn 1.15 -1.28 -2.99"}, "cell's_gap_eV": {"r²SCAN": 1.63, "HSE06": 2.77, "DD-PBE0": 3.84, "HISS": 3.74, "HSE06, relaxed": 2.82}, "calculated_static_permittivity_in_the_correction": 12.2, "charges": [{"charge": "+1", "starting_structures": "28", "hydrogen_is": "H on metal", "hydrogen": [{"nearest_O_Å": 2.719, "its_metals": "Ga at 1.57 Å (3 O)", "Bader_charge_e": -0.41}], "from_the_chosen_site_Å": 0.12, "film's_change": {"furthest_move": "Ga by 0.83 Å", "move_over_0.5_Å": "1 Ga and 1 Zn", "bonds_broken": "1 Ga–O and 1 Zn–O", "bonds_made": "1 Ga–O and 1 Zn–O"}, "atoms_within_3.5_Å_xyz": "H 0.00 0.00 0.00; Ga -1.30 -0.52 -0.72; Zn 0.34 -1.97 1.72; O -0.32 2.58 -0.80; Ga 1.02 1.83 -1.78; O -0.63 -1.84 -1.96; O -2.70 -0.18 0.52; O -0.49 -0.46 2.68; Ga 0.01 2.64 1.04; O 2.17 -1.45 -1.29; Ga -2.07 0.35 2.15; O -2.06 0.35 -2.18; O -1.11 -2.77 0.49; O 2.52 1.56 -0.88; O 1.70 2.23 1.68; O -1.52 2.14 1.97", "H's_wavenumbers_cm⁻¹": [1858, 702, 631], "formation_energy_eV": {"r²SCAN": 2.8, "HSE06": 2.81, "DD-PBE0": 3.26, "HISS": 3.33, "HSE06, relaxed": 2.83}, "of_which_the_images'_correction_in_r²SCAN_eV": 0.12, "to_add_for_a_free_energy_eV": {"for its O, against 0.2 bar of O₂": {"100 °C": -0.39}, "for its H, against 0.05 bar of H₂": {"100 °C": 0.31}, "note": "Those two gases can't be in equilibrium together. In H₂, water sets a far lower potential for O, which wasn't calculated."}}, {"charge": "0", "starting_structures": "6, of which 5 gave electrons to the conduction band", "hydrogen_is": "H on metal", "hydrogen": [{"nearest_O_Å": 2.664, "its_metals": "Ga at 1.58 Å (3 O), Ga at 1.99 Å (3 O)", "Bader_charge_e": -0.43}], "trapped_electrons": {"of_the_highest_filled_level": "Ga with 3 O has 27% (and gains 0.57 e), Zn with 4 O has 9% (and gains 0.13 e)", "closest_of_those_metals": "Ga–Zn at 2.73 Å, against 5.24 in the perfect film"}, "from_the_chosen_site_Å": 0.24, "film's_change": {"furthest_move": "Ga by 2.90 Å", "move_over_0.5_Å": "2 Ga, 6 O, 1 In and 2 Zn", "bonds_broken": "3 In–O, 5 Ga–O and 1 Zn–O", "bonds_made": "1 In–O, 3 Ga–O and 3 Zn–O"}, "trapped_electrons'_Kohn–Sham_level_eV": {"r²SCAN": -0.19, "HSE06": -0.75, "DD-PBE0": -1.69, "HISS": -1.37, "HSE06, relaxed": -0.84}, "formation_energy_eV": {"r²SCAN": 6.61, "HSE06": 6.54, "DD-PBE0": 6.62, "HISS": 6.99, "HSE06, relaxed": 6.52}}, {"charge": "−1", "starting_structures": "72, of which 44 gave electrons to the conduction band, 3 trapped their charge elsewhere in the film and 4 went to another place or bonding", "hydrogen_is": "H on metal", "hydrogen": [{"nearest_O_Å": 2.527, "its_metals": "Zn at 1.61 Å (4 O), Ga at 1.76 Å (3 O)", "Bader_charge_e": -0.44}], "trapped_electrons": {"of_the_highest_filled_level": "Ga with 3 O has 19% (and gains 0.64 e), Ga with 3 O has 14% (and gains 0.60 e), Zn with 4 O has 6% (and gains 0.15 e)", "closest_of_those_metals": "Ga–Ga at 2.43 Å, against 3.01 in the perfect film"}, "from_the_chosen_site_Å": 0.94, "film's_change": {"furthest_move": "Ga by 0.68 Å", "move_over_0.5_Å": "1 Ga and 1 O", "bonds_broken": "1 Ga–O"}, "atoms_within_3.5_Å_xyz": "H 0.00 0.00 0.00; Zn 0.13 -1.16 1.12; Ga -1.07 0.53 -1.29; O -0.70 0.28 2.41; O -1.25 -2.37 0.10; O -2.63 0.67 -0.04; O -0.72 -1.04 -2.41; O 2.14 -0.66 -1.84; Ga -2.12 1.15 1.66; Ga 0.62 2.15 -1.98; O 1.82 -2.32 0.53; Ga -0.64 -2.68 -1.56", "H's_wavenumbers_cm⁻¹": [1730, 808, 657], "trapped_electrons'_Kohn–Sham_level_eV": {"r²SCAN": 0.04, "HSE06": -0.6, "DD-PBE0": -1.55, "HISS": -1.18, "HSE06, relaxed": -0.67}, "formation_energy_eV": {"r²SCAN": 4.88, "HSE06": 4.55, "DD-PBE0": 4.16, "HISS": 4.5, "HSE06, relaxed": 4.5}, "of_which_the_images'_correction_in_r²SCAN_eV": 0.12, "to_add_for_a_free_energy_eV": {"for its O, against 0.2 bar of O₂": {"100 °C": -0.39}, "for its H, against 0.05 bar of H₂": {"100 °C": 0.31}, "note": "Those two gases can't be in equilibrium together. In H₂, water sets a far lower potential for O, which wasn't calculated."}}], "level_(+1/−1)_from_the_conduction_edge_eV": {"r²SCAN": 1.04, "HSE06": 0.87, "DD-PBE0": 0.45, "HISS": 0.58, "HSE06, relaxed": 0.84}, "stable_charge_at_the_conduction_edge,_before_any_hop": {"r²SCAN": "+1", "HSE06": "+1", "DD-PBE0": "+1", "HISS": "+1", "HSE06, relaxed": "+1"}, "those_methods_agree_on_it": true, "formation_energy_of_this_site's_vacancy_with_no_H,_before_any_settling_elsewhere,_by_charge_eV": {"+2": {"r²SCAN": 3.32, "HSE06": 3.51, "DD-PBE0": 4.45, "HISS": 4.59, "HSE06, relaxed": 3.56}, "0": {"r²SCAN": 3.59, "HSE06": 3.38, "DD-PBE0": 3.43, "HISS": 3.66, "HSE06, relaxed": 3.37}}, "energy_of_filling_it_from_H₂,_for_each_H,_with_electrons_at_the_conduction_edge_eV": {"from charge 0 to +1": {"r²SCAN": -0.79, "HSE06": -0.57, "DD-PBE0": -0.16, "HISS": -0.32, "HSE06, relaxed": -0.54}, "from charge +2 to +1": {"r²SCAN": -0.51, "HSE06": -0.7, "DD-PBE0": -1.19, "HISS": -1.26, "HSE06, relaxed": -0.73}}, "notes": ["At charge 0, in r²SCAN, the highest filled level lies over the conduction edge or within 0.6 eV of it, so in a larger cell the band may take its electrons.", "At charge 0, the form given is a separate and much higher structure, and not the lowest charge's form with one electron fewer, so no level is taken from it.", "At charge −1, in r²SCAN, the highest filled level lies over the conduction edge or within 0.3 eV of it, so in a larger cell the band may take its electrons.", "At charge −1, a start whose charge was trapped further off, and so doesn't count as this defect's, lay 0.4 eV lower in the search."], "note_on_the_runs": "A run of rough relaxations has up to four, with the time of all and the steps of the longest.", "run_times": ["rough r²SCAN relaxations of a search, in our DFT code, 15 runs (171 atoms): 40 to 380 s each on 8 vCPUs (AMD EPYC, Intel Xeon).", "relaxations with a learned potential, and not DFT, 2 runs (171 atoms): 6 to 8 s each on one shared H100.", "rough r²SCAN relaxations of a search, in our DFT code, 29 runs (171 atoms): 105 to 1,363 s each on 4 vCPUs (AMD EPYC, Intel Xeon).", "r²SCAN relaxation and single point, in our DFT code, 4 runs (171 atoms): 207 to 498 s each on 8 vCPUs (AMD EPYC, Intel Xeon).", "single points in HSE06, DD-PBE0, HISS, with the search for lower states, in our DFT code, 2 runs (171 atoms): 53 s each on one H200.", "HSE06 relaxation and single point, in our DFT code, 2 runs (171 atoms): 22 to 24 s each on one H200.", "r²SCAN force constants by finite differences, in our DFT code, 3 runs (171 atoms): 174 to 198 s each on 8 vCPUs (AMD EPYC).", "single points in HSE06, DD-PBE0, HISS, with the search for lower states, in our DFT code, 2 runs (171 atoms): 46 to 75 s each on one H100.", "HSE06 relaxation and single point, in our DFT code, 2 runs (171 atoms): 23 to 40 s each on one H100.", "the molecule O₂ in each method, in our DFT code (2 atoms): 88 s on one H200.", "the molecule H₂ in each method, in our DFT code (2 atoms): 43 s on one H200.", "r²SCAN relaxation and single point, in our DFT code (171 atoms): 12 s on one H200.", "single points in r²SCAN, HSE06, DD-PBE0, HISS, with the search for lower states, in our DFT code (171 atoms): 122 s on one H200.", "single points in HSE06, with the search for lower states, in our DFT code (171 atoms): 40 s on one H200."]}